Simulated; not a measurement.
{"formula": "In3AlAs4", "space_group": "P-43m", "property": "vacancy", "of": {"defect": "As vacancy", "charge": 0}, "method": {"name": "r²SCAN+rVV10 supercell, relaxed in a fixed cell", "program": "dft", "known_error": "In 25 pure metals the vacancy's energy was 0.3 eV from the measured one on average and up to 1.1 eV off, and five vacancies other than O's in compounds with a gap were 0.2 to 1.1 eV too low; no alloy or metallic compound was checked, and of magnetic compounds only two oxides, whose O vacancies were 0.3 and 0.9 eV too high."}, "notes": ["It is in a supercell of 64 atoms that repeats every 11.9 Å.", "In the compound the chemical potential of As is at most its element's, and wherever it is lower, the vacancy costs less by as much.", "This functional tends to spread electrons that may really be localised, with a distortion and a deep level, and no starting structure was made to localise one.", "Only the neutral defect was calculated, though in a crystal with a gap a charged one may cost less."], "caution": "Some of these results are doubtful; see the notes after them.", "structure": {"cell": {"a": 5.972}, "sites": [["In", "3c", 0, 0.5, 0.5], ["Al", "1a", 0, 0, 0], ["As", "4e", 0.2391, 0.2391, 0.2391]], "relaxed_in": "r²SCAN+rVV10", "starting_structure": "an ordered model of a disordered alloy, made by putting other elements into a structure from the Materials Project or the Crystallography Open Database and relaxing it with the learned potential PET-OMat"}, "values": {"formation_energy_with_its_atom_put_in_its_element_eV": 3.08, "the_same_with_no_atom_moved_eV": 3.43, "element_as": "grey As (space group R-3m)", "change_of_net_moment_muB": null}, "ground_state": {"method": "r²SCAN+rVV10", "program": "dft", "energy_above_hull_meV_per_atom": 8, "magnetic_order": "none"}, "notes_on_the_results": {"notes": ["In the unrelaxed cell, electrons or holes crowd the bands, for which our own rough estimate has taken 0.33 eV off. Without such corrections, relaxing gains 0.60 eV.", "Relaxing moves the nearest atoms: 1 Al by 0.51 Å outwards; 3 In by 0.44 Å inwards on average. The distances that shorten by 0.4 Å or more, to under 3.6 Å, are 3 In–In from 4.22 to 3.41 Å.", "It has no moment in this cell, where both spins share an odd number of electrons equally, though a lone vacancy would have at least one unpaired. The crystal's gap in r²SCAN+rVV10 is 0.75 eV, and the vacancy leaves 1.0 electrons in the conduction band or near it. Electrons or holes crowd the band of so small a cell, and an estimate of that, 0.12 eV, has been taken off the energy. Even so, the vacancy's energy can lie 0.5 eV from a lone one's.", "A learned potential (PET-OMat) gave DFT its first guess, and found no other low minimum by pushing the atoms around this vacancy. From the undistorted crystal, DFT reached the same energy.", "The remaining notes are on the crystal's structure and ground state.", "At its size, the gap in r²SCAN+rVV10 is typically 20 to 40% too narrow, by our tests, and can be under half the real one."]}, "run_times": {"this_property": ["The learned potential PET-OMat, relaxations of a supercell with a vacancy (63 atoms, 1 defect position): 37 s on 16 vCPUs (AMD EPYC).", "r²SCAN+rVV10 relaxation in a fixed cell, 3 runs (2×2×2 k-mesh): from 35 s (64 atoms, 4 steps) to 51 s (63 atoms, 5 steps) on 16 vCPUs (AMD EPYC), summing to 2.2 min.", "r²SCAN+rVV10 single point, 6 runs (63 atoms): from 26 s (2×2×2 k-mesh) to 56 s (32 k-points) on 16 vCPUs (AMD EPYC), summing to 4.9 min.", "r²SCAN+rVV10 single point (8 atoms, 4×4×4 k-mesh): 9 s on 4 vCPUs (AMD EPYC).", "Together these used 2.1 vCPU-hours.", "Its runs, timed or not, include those on the perfect crystal, but not any shared ones behind its element's energy."]}}